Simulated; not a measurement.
{"formula": "Zr2AgGa2", "space_group": "P4/mbm", "property": "relaxed structure and formation energy", "method": {"name": "r²SCAN", "program": "dft", "known_error": "On alloys and other crystals with few anions or none in our tests, it missed measured formation enthalpies by 0.05 eV per atom and volumes by 1.5% on average. Its competing phases and elements may have used any of our builds. Put on one zero, their energies agreed within 0.13 meV per atom in nine of ten, but about one magnetic run in fifty ended in another state."}, "notes": ["A learned potential took the relaxation's first steps, and DFT finished it. No distortion of lower symmetry was looked for, except any that an order of spins or orbitals brings, so the crystal may be unstable against one.", "The hull is built from a list of measured and predicted phases of these elements, in the same method. Most of those were relaxed by a learned potential and then loosely by DFT, which in a few left the potential's cell as it was.", "In our tests the cohesive energies of 22 transition metals missed by 0.4 eV per atom on average, and a compound carries its elements' errors in proportion.", "The states at the Fermi level are averaged over about 0.1 eV.", "The formation energy is relative to ω-Zr (lower in r²SCAN than its usual form), fcc Ag and α-Ga.", "Our list of phases has no other structure of this formula, so none was compared."], "structure": {"cell": {"a": 6.697, "c": 4.15}, "sites": [["Zr", "4g", 0.1678, 0.6678, 0], ["Ag", "2b", 0, 0, 0.5], ["Ga", "4h", 0.3667, 0.8667, 0.5]], "relaxed_in": "r²SCAN", "before_relaxation": {"source": "a calculated one from the Alexandria database", "space_group": "P4/mbm", "cell": {"a": 6.791, "c": 4.111}, "sites": [["Zr", "4g", 0.1686, 0.6686, 0], ["Ag", "2b", 0, 0, 0.5], ["Ga", "4h", 0.3671, 0.8671, 0.5]]}}, "values": {"formation_energy_eV_per_atom": -0.51, "energy_above_hull_meV_per_atom": 69, "cohesive_energy_eV_per_atom": 4.5, "band_gap_eV": 0.0, "states_at_fermi_level_per_eV_per_atom": 0.53, "unenhanced_sommerfeld_coefficient_mJ_per_K2_per_mol_of_atoms": 1.25, "density_g_per_cm3": 7.67, "volume_Å3_per_atom": 18.61, "magnetic_order": "none", "dimensions_of_bonding": 3, "is_polar": false, "nearest_neighbours_Å": {"Ga–Ga": 2.52, "Ag–Ga": 2.61, "Zr–Ga": 2.8}, "neighbours": {"Zr": "6 Ga (2 at 2.80 and 4 at 2.90 Å), 5 Zr (1 at 3.18 and 4 at 3.52 Å) and 4 Ag at 3.24 Å", "Ag": "4 Ga at 2.61 Å and 8 Zr at 3.24 Å [cuboctahedron]", "Ga": "1 Ga at 2.52 Å, 2 Ag at 2.61 Å and 6 Zr (2 at 2.80 and 4 at 2.90 Å)"}, "lowest_mixture_of_other_formulas": [{"formula": "ZrGa", "space_group": "I4_1/amd", "share_of_atoms": 0.8, "formation_energy_eV_per_atom": -0.724, "structure_is_from": "the Materials Project"}, {"formula": "Ag", "share_of_atoms": 0.2}], "energy_above_that_mixture_meV_per_atom": 69}, "notes_on_the_results": {"notes": ["No lower state came from starting with parallel or opposed spins."]}, "run_times": {"relaxation_and_ground_state": ["The learned potential PET-MAD, first guess at the structure, which DFT may not use (10 atoms): 10 s on 4 vCPUs (AMD EPYC).", "r²SCAN single point, 9 runs (10 atoms): from 9 s (180 k-points, light settings) to 35 s (180 k-points, spin-polarised, light settings) on 4 vCPUs (AMD EPYC), summing to 2.6 min.", "r²SCAN single point, 3 runs (20 atoms, 96 k-points, spin-polarised, light settings): 12 to 13 s each on 16 vCPUs (AMD EPYC), summing to 38 s.", "r²SCAN relaxation (10 atoms, 192 k-points, 6 steps): 25 s on 4 vCPUs (AMD EPYC).", "r²SCAN relaxation (10 atoms, 504 k-points, 6 steps): 11 s on 16 vCPUs (Intel Xeon).", "r²SCAN single point with band energies (10 atoms, 250 k-points, bands at 138 k-points): 8 s on 16 vCPUs (AMD EPYC).", "Together these used 28 vCPU-minutes."]}}